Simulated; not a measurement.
{"title": "On MgCl₂(10-14), SiI(CH₃)₃ hands one I to one Mg atom, and leaves with one of the surface's halogen atoms", "sort": "barrier of a ligand exchange", "process": "A model of a step in thermal atomic layer etching. Materials and reagents are varied systematically, so this pair needn't be a known or workable etch.", "equation": "Cl* + SiI(CH₃)₃ → I* + SiCl(CH₃)₃", "notation": "A star marks what is bound to the surface. Each gas is the one written molecule, though some would condense or form dimers, as those of Al and Ga do strongly.", "surface": "MgCl₂(10-14). The reacting atom is one of the top Mg atoms, chosen for its low coordination. It starts with 5 Cl as neighbours, of which no Cl is terminal. Only paths that hand the ligand to that atom were searched.", "series": [{"series": "On chlorides, heavier halides and chlorinated surfaces, SiI(CH₃)₃ hands one I to a metal atom, and leaves with one of the surface's halogen atoms", "what_changes": "the surface", "here": "MgCl₂(10-14)"}, {"series": "On the (10-14) face of a dichloride of the CdCl₂ type, SiI(CH₃)₃ hands one I to a metal atom, and leaves with one of the surface's halogen atoms", "what_changes": "the compound", "here": "MgCl₂"}], "method": {"slab": "The slab was cut from the crystal, at r²SCAN+rVV10's lattice, as a stoichiometric and nonpolar one whose ending the learned potential PET-MAD chose. Both its sides were relaxed in r²SCAN+rVV10 before its lowest atoms were held. For this record DFT relaxed all but the 18 held atoms of the slab's 72 (Mg₂₄Cl₄₈), in a periodic cell of 13.03 by 13.03 Å at 113° (1.56 nm²) that is 27.5 Å high.", "dft": "Plane-wave PAW DFT, with a cutoff of 510 eV (around which the plane waves fade out), the Γ point alone, Gaussian smearing of 0.02 eV and a dipole correction. Each gas is one molecule in a box, at the same cutoff. Structures were converged on r²SCAN+rVV10's own forces, to 0.03 eV/Å unless a doubt says otherwise, by our optimiser, in which a learned potential only chooses the next point. Each energy is then a single point with a search for lower electronic states, magnetic ones included. The values in HSE06-D3(BJ), rev-vdW-DF2, RPBE and ωB97M-V are such single points on r²SCAN+rVV10's structures, and not those methods' own minima or saddles. RPBE has no dispersion term, so can put a state that dispersion binds, as it does a large adsorbed molecule, far too high.", "search": "Paths were searched with the potential PET-MAD (PET-MAD-S 1.6, learned from r²SCAN without spin), with D3(BJ) added. From 16 choices of reacting atoms it relaxed 209 poses with the bonds half made, tried to climb from 32 of them to saddles, and drove the bonds from 20 other starts, and found 19 paths, repeats included. The choices were of these sorts: Si goes to a bridging Cl of the same Mg atom; Si goes to a bridging Cl that isn't bonded to that Mg atom. One of the lowest paths was then tried in DFT. Each saddle has a negative curvature in DFT, and was followed down on both sides. A lower path, or another reaction altogether, may exist. Any barrier between the gas and the path's start wasn't searched for in DFT. Where a path's products lie above its saddle, it was ranked mostly by their energy in the potential. The potential also searched for deeper bound states, from about 30 starts in which the ligand had already passed. By the potential, none was deep enough for its rise to the products to exceed the path's largest.", "zero_point_terms": "They are harmonic, from the vibrations of 12 atoms at and around the reacting bonds, with all the others held. None is given for a value whose free molecule isn't wholly among those atoms.", "warnings": "The optimiser's points go through the program's interface for dynamics, which can warn of a trajectory's energy whenever the search jumps to an unrelated structure. A real change of electronic state at a given structure shows against its single point, and is then listed as a doubt."}, "known_errors": ["This sort missed our check against the temperatures at which chlorosilanes begin to exchange Cl for F on fluoride powders, which tests only an order. Over 14 cases, the path's highest point over the free reagent in r²SCAN+rVV10 put 16 of 22 like pairs (73%) in the measured order, where the mark was 75% and chance gives 50%. No other reagent or sort of surface was tested. Si(CH₃)₄, which doesn't react, lay above SiCl₄ on 5 of the 5 fluorides that have both values, where the mark was 5 of 6. No single step's measured barrier was found.", "A search with twice the effort and another seed led DFT to a highest saddle or a product over 0.1 eV lower in 8 of 28 repeated cases (by up to 1.19 eV), and to another sort of outcome in 3. On bare oxides alone, it found a lower one in 4 of 7. A finer k-mesh changed 14 cases' energies by 0.003 eV on average (0.4% of their mean size), and by at most 0.01.", "Molecules and crystals passed our check of the changes between like cases, against measured or tabulated enthalpies, which include the vibrations that these energies lack. r²SCAN+rVV10's mean errors, with their shares of the enthalpies' mean size, were 0.17 eV (5%) for 19 sublimations of halides, 0.10 eV (9%) for 13 gaseous dimers and adducts, 0.31 eV (33%) for 9 gas reactions that each exchange two to four F for Cl (half of it from InF₃ alone) and 0.33 eV (35%) for 4 reactions that form gaseous acetylacetonates. In the first two groups its values mostly lie above the enthalpies. On r²SCAN+rVV10's structures the four shares were 4, 8, 50 and 52% in HSE06-D3(BJ); 11, 10, 39 and 46% in rev-vdW-DF2; 43, 42, 41 and 53% in RPBE; 4, 5, 35 and 24% in ωB97M-V.", "Energies are electronic ones, extrapolated to no smearing, with no zero-point, thermal or entropy terms and no spin–orbit coupling. They hold for this slab and coverage, and the slab's size wasn't varied for this case."], "doubts": ["Some of these results are doubtful; see the notes after them."], "reacting_bonds": {"site_and_mechanism": "Si goes to a bridging Cl of the same Mg atom", "bonds_to_form": ["I74–Mg24", "Si73–Cl66"], "bonds_to_break": ["Si73–I74"], "bonds_free_to_break_or_stay": ["Cl66–Mg24"]}, "outcome": "One saddle was found on the path.", "values": [{"quantity": "barrier", "definition": "The energy of the saddle less that of the path's start.", "eV": {"r²SCAN+rVV10": 1.19, "HSE06-D3(BJ)": 1.19, "rev-vdW-DF2": 1.13, "RPBE": 1.37, "ωB97M-V": 1.18}, "agreement": "The slab's 4 methods with dispersion span 0.06 eV, or 5% of r²SCAN+rVV10's value.", "zero_point_term_to_add_eV": {"r²SCAN+rVV10": -0.01}}, {"quantity": "saddle's energy from the gas", "definition": "The energy of the saddle less that of the reactants apart. It's negative where the saddle lies below the gas's level.", "eV": {"r²SCAN+rVV10": 0.56, "HSE06-D3(BJ)": 0.43, "rev-vdW-DF2": 0.56, "RPBE": 1.49, "ωB97M-V": 0.46}, "agreement": "The slab's 4 methods with dispersion agree on the sign, and span 0.13 eV, or 23% of r²SCAN+rVV10's value. RPBE, without dispersion, has the same sign as r²SCAN+rVV10."}, {"quantity": "reverse barrier", "definition": "The energy of the saddle less that of the path's end.", "eV": {"r²SCAN+rVV10": 0.56, "HSE06-D3(BJ)": 0.62, "rev-vdW-DF2": 0.52, "RPBE": 0.63, "ωB97M-V": 0.59}, "agreement": "The slab's 4 methods with dispersion span 0.10 eV, or 18% of r²SCAN+rVV10's value.", "zero_point_term_to_add_eV": {"r²SCAN+rVV10": -0.01}}, {"quantity": "largest rise", "definition": "Each method's own largest rise from one state to a later one, between the reactants and the products, among the states that it calculated. In r²SCAN+rVV10 it's from the path's start to the saddle.", "eV": {"r²SCAN+rVV10": 1.19, "HSE06-D3(BJ)": 1.19, "rev-vdW-DF2": 1.13, "RPBE": 1.49, "ωB97M-V": 1.18}, "agreement": "The slab's 4 methods with dispersion span 0.06 eV, or 5% of r²SCAN+rVV10's value.", "zero_point_term_to_add_eV": {"r²SCAN+rVV10": -0.01}}, {"quantity": "adsorption energy", "definition": "The energy of the path's start less that of the reactants apart. It's negative where the gas binds, before it reacts. Only places near the reacting sites were searched.", "eV": {"r²SCAN+rVV10": -0.63, "HSE06-D3(BJ)": -0.76, "rev-vdW-DF2": -0.57, "RPBE": 0.12, "ωB97M-V": -0.71}, "agreement": "The slab's 4 methods with dispersion agree on the sign, and span 0.19 eV, or 30% of r²SCAN+rVV10's value. RPBE, without dispersion, has the opposite sign to r²SCAN+rVV10."}, {"quantity": "reaction energy", "definition": "The energy of the products apart less that of the reactants apart. It's negative where the step releases energy. The surface after was relaxed from this path's end, and may not be in its lowest form.", "eV": {"r²SCAN+rVV10": -0.01, "HSE06-D3(BJ)": -0.11, "rev-vdW-DF2": 0.02, "RPBE": 0.13, "ωB97M-V": -0.05}, "agreement": "The slab's 4 methods with dispersion lie on both sides of zero, and span 0.13 eV."}, {"quantity": "reaction energy before anything leaves", "definition": "The energy of the path's end less that of the reactants apart.", "eV": {"r²SCAN+rVV10": 0.0, "HSE06-D3(BJ)": -0.2, "rev-vdW-DF2": 0.04, "RPBE": 0.86, "ωB97M-V": -0.13}, "agreement": "The slab's 4 methods with dispersion disagree on the sign, and span 0.24 eV."}, {"quantity": "desorption energy of what leaves", "definition": "The energy of the products apart less that of the path's end. It includes the surface's relaxation afterwards, and no barrier to it was searched for.", "eV": {"r²SCAN+rVV10": -0.01, "HSE06-D3(BJ)": 0.09, "rev-vdW-DF2": -0.02, "RPBE": -0.73, "ωB97M-V": 0.07}, "agreement": "The slab's 4 methods with dispersion lie on both sides of zero, and span 0.11 eV."}], "rate_constants": {"about": "log₁₀ of rates in s⁻¹ over one saddle at one site, by harmonic transition-state theory. Each takes its method's energies, and r²SCAN+rVV10's quantum vibrations of the atoms that the zero-point terms cover, with those under 50 cm⁻¹ raised to that. The spread is that of the methods with dispersion. It isn't the whole error, since tunnelling, other paths, anharmonic motion and the other atoms' entropy are left out. None is given where a barrier is too low for the theory, or from a molecule that the method binds by under 3kT. They haven't been checked against measurements, and aren't rates of growth or etching.", "tables": [{"of": "From the path's start over the saddle. The molecule can desorb instead, so this doesn't rank gases by how readily they react.", "rates": [{"celsius": 150, "log10_per_second": {"r²SCAN+rVV10": -1.7, "HSE06-D3(BJ)": -1.7, "rev-vdW-DF2": -1.0, "RPBE": null, "ωB97M-V": -1.6}, "spread_in_decades": 0.7}, {"celsius": 250, "log10_per_second": {"r²SCAN+rVV10": 1.0, "HSE06-D3(BJ)": 1.0, "rev-vdW-DF2": 1.6, "RPBE": null, "ωB97M-V": 1.1}, "spread_in_decades": 0.6}, {"celsius": 350, "log10_per_second": {"r²SCAN+rVV10": 2.8, "HSE06-D3(BJ)": 2.8, "rev-vdW-DF2": 3.3, "RPBE": null, "ωB97M-V": 2.9}, "spread_in_decades": 0.5}]}]}, "states": {"about": "All of these are r²SCAN+rVV10's, unless a key names another method. An atom's number is its place in the cell, and a bonded neighbour is any atom within about 1.3 times the sum of the covalent radii, which at a saddle can be a mere contact. Energies count from the surface before the step, with any arriving gas far away. An imaginary wavenumber is from DFT's curvature along a direction that the optimiser's model gave, so its size is a lower limit. A slab's gap and edges are those of the whole thin slab at its k-points, surface states and underside included, so they aren't the material's own. Where a molecule has no bound empty level, its LUMO is a state of its box. The dipole is the whole cell's, and is positive where its positive end is on top.", "in_order": [{"state": "the surface before the step", "is": "a minimum", "lengths_Å": {"Cl66–Mg24": 2.39}, "bonded_neighbours_Å": {"Mg24": "Cl66 2.39, Cl61 2.39, Cl48 2.44, Cl58 2.56, Cl59 2.56", "Cl66": "Mg24 2.39, Mg23 2.39"}, "bader_charges_e": {"Mg24": 1.74, "Cl66": -0.86}, "gap_eV": {"r²SCAN+rVV10": 6.11, "HSE06-D3(BJ)": 6.69}, "band_edges_from_the_vacuum_eV": {"r²SCAN+rVV10": {"highest_filled": -7.84, "lowest_empty": -1.73}, "HSE06-D3(BJ)": {"highest_filled": -8.43, "lowest_empty": -1.74}}, "dipole_e_Å": 0.01}, {"state": "the arriving gas", "is": "a molecule of SiC₃H₉I", "lengths_Å": {"Si73–I74": 2.48}, "bonded_neighbours_Å": {"Si73": "C79 1.86, C83 1.86, C75 1.86, I74 2.48", "I74": "Si73 2.48"}, "bader_charges_e": {"Si73": 2.79, "I74": -0.67}, "homo_lumo_gap_eV": {"r²SCAN+rVV10": 6.0, "HSE06-D3(BJ)": 6.22}}, {"state": "the path's start", "is": "a minimum", "energy_eV": -0.63, "lengths_Å": {"I74–Mg24": 3.07, "Si73–Cl66": 3.95, "Si73–I74": 2.53, "Cl66–Mg24": 2.42}, "bonded_neighbours_Å": {"Mg24": "Cl61 2.42, Cl66 2.42, Cl48 2.52, Cl59 2.58, Cl58 2.59, I74 3.07", "Cl66": "Mg23 2.39, Mg24 2.42", "Si73": "C75 1.85, C83 1.86, C79 1.86, I74 2.53", "I74": "Si73 2.53, Mg24 3.07"}, "bader_charges_e": {"Mg24": 1.73, "Cl66": -0.86, "Si73": 2.79, "I74": -0.66, "sum over the atoms from the gas": 0.02}, "gap_eV": {"r²SCAN+rVV10": 5.47, "HSE06-D3(BJ)": 5.92}, "dipole_e_Å": 0.54}, {"state": "the saddle", "is": "a saddle", "energy_eV": 0.56, "lengths_Å": {"I74–Mg24": 2.75, "Si73–Cl66": 2.58, "Si73–I74": 3.19, "Cl66–Mg24": 2.59}, "angles_deg": {"Si73–I74–Mg24": 87, "Cl66–Mg24–I74": 84, "I74–Si73–Cl66": 75, "Mg24–Cl66–Si73": 106}, "imaginary_wavenumber_per_cm": 116, "bonded_neighbours_Å": {"Mg24": "Cl61 2.43, Cl59 2.53, Cl66 2.59, Cl48 2.61, Cl58 2.63, I74 2.75", "Cl66": "Mg23 2.48, Mg24 2.59, Si73 2.58", "Si73": "C75 1.85, C83 1.86, C79 1.86, Cl66 2.58", "I74": "Mg24 2.75"}, "bader_charges_e": {"Mg24": 1.73, "Cl66": -0.81, "Si73": 2.73, "I74": -0.69}, "gap_eV": {"r²SCAN+rVV10": 3.47, "HSE06-D3(BJ)": 4.12}, "dipole_e_Å": 0.18}, {"state": "the path's end", "is": "a minimum", "energy_eV": 0.0, "lengths_Å": {"I74–Mg24": 2.67, "Si73–Cl66": 2.21, "Si73–I74": 4.28, "Cl66–Mg24": 3.15}, "bonded_neighbours_Å": {"Mg24": "Cl61 2.42, Cl59 2.47, Cl58 2.59, Cl48 2.79, I74 2.67", "Cl66": "Si73 2.21, Mg23 2.54", "Si73": "C75 1.84, C83 1.85, C79 1.85, Cl66 2.21", "I74": "Mg24 2.67"}, "bader_charges_e": {"Mg24": 1.72, "Cl66": -0.83, "Si73": 2.92, "I74": -0.8}, "gap_eV": {"r²SCAN+rVV10": 3.91, "HSE06-D3(BJ)": 4.36}, "dipole_e_Å": -0.08}, {"state": "the surface after the step", "is": "a minimum", "lengths_Å": {"I74–Mg24": 2.76}, "bonded_neighbours_Å": {"Mg24": "Cl61 2.40, Cl48 2.45, Cl59 2.51, Cl58 2.58, I74 2.76", "I74": "Mg23 2.76, Mg24 2.76"}, "bader_charges_e": {"Mg24": 1.72, "I74": -0.79}, "gap_eV": {"r²SCAN+rVV10": 5.1, "HSE06-D3(BJ)": 5.52}, "band_edges_from_the_vacuum_eV": {"r²SCAN+rVV10": {"highest_filled": -6.9, "lowest_empty": -1.79}, "HSE06-D3(BJ)": {"highest_filled": -7.32, "lowest_empty": -1.8}}, "dipole_e_Å": -0.06, "other_bonds_since_the_reactants": "Mg23–I74 formed"}, {"state": "the leaving gas", "is": "a molecule of SiC₃H₉Cl", "lengths_Å": {"Si73–Cl66": 2.08}, "bonded_neighbours_Å": {"Cl66": "Si73 2.08", "Si73": "C79 1.86, C75 1.86, C83 1.86, Cl66 2.08"}, "bader_charges_e": {"Cl66": -0.81, "Si73": 2.96}, "homo_lumo_gap_eV": {"r²SCAN+rVV10": 7.09, "HSE06-D3(BJ)": 7.35}}]}, "structures": {"about": "Positions in Å of the reacting groups and the atoms that hold them, with the vacuum along +z. The minima and saddles are r²SCAN+rVV10's. The slab is periodic in its plane, so two bonded atoms may be printed a cell apart.", "the path's start": "Mg23 6.80 3.74 13.83; Mg24 9.84 1.74 14.04; Cl48 9.99 1.97 11.53; Cl58 9.26 4.26 13.99; Cl59 12.37 2.20 14.00; Cl61 10.51 -0.58 14.18; Cl66 7.43 1.47 14.15; Si73 8.14 0.46 17.91; I74 9.99 1.99 17.10; C75 8.12 -1.07 16.86; H76 9.08 -1.58 16.87; H77 7.36 -1.75 17.26; H78 7.86 -0.85 15.83; C79 8.62 0.09 19.67; H80 7.84 -0.53 20.13; H81 9.56 -0.45 19.72; H82 8.71 1.00 20.26; C83 6.56 1.44 17.82; H84 6.32 1.69 16.78; H85 5.74 0.84 18.21; H86 6.62 2.36 18.40", "the saddle": "Mg23 6.84 3.90 13.92; Mg24 10.02 1.87 14.30; Cl48 9.98 1.99 11.69; Cl58 9.27 4.38 14.00; Cl59 12.51 2.23 14.01; Cl61 10.53 -0.51 14.21; Cl66 7.46 1.58 14.52; Si73 7.06 0.76 16.93; I74 9.90 2.18 17.03; C75 7.84 -0.90 16.72; H76 8.87 -0.92 17.06; H77 7.25 -1.60 17.32; H78 7.81 -1.24 15.68; C79 7.08 1.48 18.65; H80 6.19 1.09 19.17; H81 7.98 1.22 19.20; H82 6.99 2.57 18.63; C83 5.26 0.80 16.47; H84 5.03 0.44 15.47; H85 4.75 0.15 17.20; H86 4.83 1.80 16.58", "the path's end": "Mg23 6.75 3.91 13.92; Mg24 10.31 2.03 14.55; Cl48 10.01 2.00 11.78; Cl58 9.17 4.30 14.08; Cl59 12.69 2.29 13.95; Cl61 10.56 -0.36 14.34; Cl66 7.21 1.50 14.56; Si73 6.57 1.22 16.65; I74 10.62 2.48 17.17; C75 7.67 -0.15 17.22; H76 8.73 0.14 17.20; H77 7.41 -0.42 18.25; H78 7.53 -1.03 16.59; C79 6.78 2.89 17.41; H80 6.58 2.81 18.48; H81 7.79 3.28 17.30; H82 6.05 3.59 17.00; C83 4.80 0.70 16.62; H84 4.64 -0.21 16.05; H85 4.50 0.50 17.65; H86 4.14 1.48 16.22"}, "notes_on_the_results": {"doubts": ["What leaves is still bonded at the path's end (Mg23–Cl66), yet its leaving costs little or nothing. The surface's rearrangement afterwards probably hides that cost, so the desorption energy and the largest rise may be far too low."]}, "run_times": ["search for a molecule's low forms with the learned potential OrbMol-v2, 2 runs (14 atoms): 24 to 32 s each on 8 vCPUs (AMD EPYC).", "search for the step's paths with the learned potential PET-MAD and D3(BJ) (86 atoms): 2,270 s on 16 vCPUs (AMD EPYC).", "r²SCAN+rVV10 relaxation, with the learned potential PET-MAD choosing the steps, 9 runs (72 to 86 atoms): 41 to 181 s each on 16 vCPUs (AMD EPYC, Intel Xeon).", "r²SCAN+rVV10 single point, with a search for lower electronic states, 12 runs (72 to 86 atoms): 41 to 339 s each on 16 vCPUs (AMD EPYC, AMD EPYC 9755, Intel Xeon).", "r²SCAN+rVV10 relaxation of a molecule in the DFT code, with the learned potential PET-MAD choosing the steps, 3 runs (14 atoms): 28 to 47 s each on 8 vCPUs (AMD EPYC, Intel Xeon).", "r²SCAN+rVV10 single point of a molecule in the DFT code, with a search for lower electronic states, 5 runs (14 atoms): 35 to 63 s each on 8 vCPUs (AMD EPYC, AMD EPYC 9755).", "r²SCAN+rVV10 search for saddles and their ends in the DFT code, with the learned potential PET-MAD choosing the steps (86 atoms): 449 s on 16 vCPUs (AMD EPYC).", "rev-vdW-DF2 single point of a molecule in the DFT code, with a search for lower electronic states, 4 runs (14 atoms): 24 to 134 s each on 8 vCPUs (AMD EPYC, AMD EPYC 9755, Intel Xeon).", "RPBE single point of a molecule in the DFT code, with a search for lower electronic states, 4 runs (14 atoms): 14 to 30 s each on 8 vCPUs (AMD EPYC, AMD EPYC 9755, Intel Xeon).", "HSE06-D3(BJ) single point of a molecule in the DFT code, with a search for lower electronic states, 3 runs (14 atoms): 30 to 60 s each on 8 vCPUs (AMD EPYC, AMD EPYC 9755, Intel Xeon).", "ωB97M-V single point of a molecule in the DFT code, with a search for lower electronic states, 2 runs (14 atoms): 103 to 197 s each on 8 vCPUs (AMD EPYC 9755, Intel Xeon).", "rev-vdW-DF2 single point, with a search for lower electronic states, 3 runs (72 atoms): 34 to 64 s each on 16 vCPUs (AMD EPYC, Intel Xeon).", "RPBE single point, with a search for lower electronic states, 3 runs (72 atoms): 21 to 44 s each on 16 vCPUs (AMD EPYC, Intel Xeon).", "HSE06-D3(BJ) single point, with a search for lower electronic states, 2 runs (72 atoms): 135 to 181 s each on 16 vCPUs (AMD EPYC).", "ωB97M-V single point, with a search for lower electronic states, 2 runs (72 atoms): 485 to 932 s each on 16 vCPUs (AMD EPYC, Intel Xeon).", "rev-vdW-DF2 single points on 4 structures in the DFT code, with a search for lower electronic states (86 atoms): 146 s on 16 vCPUs (AMD EPYC).", "RPBE single points on 4 structures in the DFT code, with a search for lower electronic states (86 atoms): 144 s on 16 vCPUs (AMD EPYC 9755).", "HSE06-D3(BJ) single points on 4 structures in the DFT code, with a search for lower electronic states (86 atoms): 70 s on one H100.", "ωB97M-V single points on 4 structures in the DFT code, with a search for lower electronic states (86 atoms): 141 s on one H100.", "r²SCAN+rVV10 force constants by finite differences in the DFT code, 5 runs (72 to 86 atoms): 377 to 1,224 s each on 16 vCPUs (AMD EPYC 9755, Intel Xeon, Intel Xeon 6975P-C).", "r²SCAN+rVV10 force constants by finite differences in the DFT code, 2 runs (14 atoms): 175 to 196 s each on 8 vCPUs (AMD EPYC, AMD EPYC 9755).", "search for bound states with the learned potential PET-MAD and D3(BJ) (86 atoms): 242 s on 16 vCPUs (AMD EPYC).", "HSE06-D3(BJ) single point, with a search for lower electronic states (72 atoms): 16 s on one H200.", "ωB97M-V single point, with a search for lower electronic states (72 atoms): 29 s on one H200.", "search for low forms with the learned potential PET-MAD and D3(BJ) (72 atoms): 660 s on 16 vCPUs (AMD EPYC).", "r²SCAN+rVV10 relaxation of a molecule in the DFT code, with the learned potential OrbMol-v2 choosing the steps, 2 runs (14 atoms): 33 to 37 s each on 16 vCPUs (AMD EPYC).", "HSE06-D3(BJ) single point of a molecule in the DFT code, with a search for lower electronic states (14 atoms): 11 s on one H100.", "ωB97M-V single point of a molecule in the DFT code, with a search for lower electronic states (14 atoms): 19 s on one H100.", "a run of the DFT code that needed more memory (14 atoms): 87 s on 8 vCPUs (AMD EPYC).", "ωB97M-V single point of a molecule in the DFT code, with a search for lower electronic states (14 atoms): 19 s on one H200."]}